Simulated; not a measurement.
{"formula": "Mg3Cu2Zn2P4", "space_group": "P-3m1", "property": "relaxed structure and formation energy", "method": {"name": "r²SCAN", "program": "dft", "known_error": "On compounds other than oxides and halides in our tests, it missed measured formation enthalpies by 0.06 eV per atom and volumes by 1.6% on average. Its competing phases and elements may have used any of our builds. Put on one zero, their energies agreed within 0.13 meV per atom in nine of ten, but about one magnetic run in fifty ended in another state."}, "notes": ["A learned potential took the relaxation's first steps, and DFT finished it. No distortion of lower symmetry was looked for, except any that an order of spins or orbitals brings, so the crystal may be unstable against one.", "The hull is built from a list of measured and predicted phases of these elements, in the same method. Most of those were relaxed by a learned potential and then loosely by DFT, which in a few left the potential's cell as it was.", "In our tests the cohesive energies of 22 transition metals missed by 0.4 eV per atom on average, and a compound carries its elements' errors in proportion.", "A label such as Mg1 counts that element's sites, in the structure's order.", "Our list of phases has no other structure of this formula, so none was compared."], "caution": "Some of these results are doubtful; see the notes after them.", "values": {"formation_energy_eV_per_atom": -0.473, "energy_above_hull_meV_per_atom": 27, "cohesive_energy_eV_per_atom": 3.15, "band_gap_eV": 0.0, "states_at_fermi_level_per_eV_per_atom": 0.04, "unenhanced_sommerfeld_coefficient_mJ_per_K2_per_mol_of_atoms": 0.1, "density_g_per_cm3": 4.22, "volume_Å3_per_atom": 16.27, "magnetic_order": "none", "dimensions_of_bonding": 3, "is_polar": false, "nearest_neighbours_Å": {"Cu–P": 2.26, "Zn–P": 2.39, "Mg–P": 2.76}, "neighbours": {"Mg1": "6 P at 2.86 Å and 6 Cu at 2.89 Å [MgP₆ octahedron, angles 86 to 94°]", "Mg2": "6 P (3 at 2.76 and 3 at 2.86 Å) and 3 Cu at 2.82 Å [MgP₆ octahedron]", "Cu": "3 P at 2.26 Å and 6 Mg (3 at 2.82 and 3 at 2.89 Å) [CuP₃ trigonal plane]", "Zn": "4 P (3 at 2.39 and 1 at 2.53 Å) and 3 Zn at 2.85 Å [ZnP₄ tetrahedron]", "P1": "4 Zn (3 at 2.39 and 1 at 2.53 Å) and 3 Mg at 2.76 Å", "P2": "3 Cu at 2.26 Å and 6 Mg at 2.86 Å"}, "shortest_distances_of_other_pairs_Å": {"Mg–Zn": 3.29, "Mg–Mg": 3.5, "Cu–Cu": 3.91}, "lowest_mixture_of_other_formulas": [{"formula": "MgCuP", "space_group": "Pnma", "share_of_atoms": 0.545, "formation_energy_eV_per_atom": -0.511, "structure_is_from": "the Materials Project"}, {"formula": "MgZn2P2", "space_group": "P-3m1", "share_of_atoms": 0.455, "formation_energy_eV_per_atom": -0.487, "structure_is_by_analogy": true}], "energy_above_that_mixture_meV_per_atom": 27}, "structure": {"cell": {"a": 3.911, "c": 13.509}, "sites": [["Mg", "1a", 0, 0, 0], ["Mg", "2c", 0, 0, 0.2588], ["Cu", "2d", "1/3", "2/3", 0.1335], ["Zn", "2d", "1/3", "2/3", 0.5643], ["P", "2d", "1/3", "2/3", 0.3769], ["P", "2d", "1/3", "2/3", 0.8705]], "relaxed_in": "r²SCAN", "before_relaxation": {"source": "a calculated one from the Open Quantum Materials Database", "space_group": "P-3m1", "cell": {"a": 3.933, "c": 13.538}, "sites": [["Mg", "1a", 0, 0, 0], ["Mg", "2c", 0, 0, 0.2589], ["Cu", "2d", "1/3", "2/3", 0.1349], ["Zn", "2d", "1/3", "2/3", 0.5639], ["P", "2d", "1/3", "2/3", 0.3755], ["P", "2d", "1/3", "2/3", 0.8705]]}}, "notes_on_the_results": {"notes": ["The states at the Fermi level are averaged over about 0.1 eV. Its bands overlap so little that this average may be what gives it most of them, so they and the Sommerfeld coefficient are only rough.", "Through its 6 P, Mg1 shares faces with 2 Mg, edges with 6 Mg and 6 Cu, and corners with 12 Mg (Mg–P–Mg 133°) and 6 Cu. Through its 6 P, Mg2 shares a face with 1 Mg, edges with 6 Mg, 3 Cu and 3 Zn, and corners with 6 Mg (Mg–P–Mg 133°), 3 Cu and 6 Zn. Through its 3 P, Cu shares edges with 6 Mg, and corners with 6 Mg and 6 Cu (Cu–P–Cu 120°). Through its 4 P, Zn shares edges with 3 Mg and 3 Zn, and corners with 6 Mg and 6 Zn (Zn–P–Zn 110°).", "The formation energy is relative to hcp Mg, fcc Cu, hcp Zn and black P (measured enthalpies usually start from red P or else from white P, which lies higher).", "No lower state came from starting with parallel spins.", "It has no gap, as the valence and conduction bands overlap, by at least 0.13 eV.", "Its bands, in r²SCAN, touch or overlap only slightly, and that functional can close a real gap."]}, "run_times": {"relaxation_and_ground_state": ["The learned potential PET-MAD, first guess at the structure, which DFT may not use (11 atoms): 12 s on 4 vCPUs (Intel Xeon).", "r²SCAN single point, 5 runs (11 atoms): from 10 s (225 k-points, light settings) to 21 s (676 k-points) on 4 vCPUs (AMD EPYC), summing to 76 s.", "r²SCAN relaxation (11 atoms, 225 k-points, 5 steps): 12 s on 16 vCPUs (AMD EPYC).", "r²SCAN single point with band energies, 2 runs (11 atoms, 300 k-points): 13 s (bands at 178 k-points) and 14 s (bands at 521 k-points) on 16 vCPUs (AMD EPYC).", "r²SCAN single point with band energies (11 atoms, 300 k-points, bands at 21 k-points): 13 s on 4 vCPUs (AMD EPYC).", "Together these used 17 vCPU-minutes."]}}